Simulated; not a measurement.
{"formula": "NaF", "space_group": "Fm-3m", "property": "the band gap in LAK, TASK, mTASK or HLE17, semilocal stand-ins for a hybrid", "method": {"name": "a meta-GGA made for gaps, starting from the crystal as relaxed in r²SCAN", "program": "VASP 6.6.1", "settings": {"functional": "LAK"}, "run_in": "LAK", "in_general": "Each meta-GGA is self-consistent on the ground state's structure and magnetic order, without spin–orbit coupling. In our tests against measured gaps, mean errors for s–p semiconductors and wide-gap insulators were: TASK +0.1 and −0.5 eV, mTASK +0.4 and +0.5, LAK −0.2 and −2.4, HLE17 −0.3 and −1.7, and r²SCAN −0.6 and −2.5. All were low for oxides with empty d shells, and TASK averaged −0.7 in oxides and fluorides. VASP gives the levels, and our own scripts find the band edges. Any check in GPAW calls Libxc through a wrapper of our own for LAK and HLE17, and makes some of its PAW files afresh."}, "structure": {"cell": {"a": 4.594}, "sites": [["Na", "4a", 0, 0, 0], ["F", "4b", 0.5, 0.5, 0.5]], "relaxed_in": "r²SCAN", "starting_structure": "a measured one from the Crystallography Open Database"}, "values": {"band_gap_in_LAK_in_eV": 7.1, "excess_of_the_least_direct_gap_over_the_band_gap_in_LAK_in_eV": 0}, "notes_on_the_results": {"notes": ["Band gap in LAK, by VASP, on the structure that r²SCAN gave: 7.10 eV, direct, at Γ.", "Band gap in r²SCAN itself, by our DFT code in the ground state: 7.28 eV, direct, at Γ."]}, "run_times": {"this_calculation": ["VASP, LAK ground state and band-edge search (2 atoms, 7×7×7 k-mesh): 22 s on 16 vCPUs (AMD EPYC)."]}}